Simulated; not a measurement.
{"material": "amorphous As₂₉Ge₁₈Se₃₅S₁₈", "family": "selector and phase-change alloys", "design": {"base": "Se", "second": "As", "second_percent": 29, "third": "Ge", "third_percent": 18, "fourth": "S", "fourth_percent": 18}, "nominal_atomic_percent": {"As": 29.0, "Ge": 18.0, "S": 18.0, "Se": 35.0}, "method": "One cell of this glass, which learned potentials quenched from the melt and DFT then relaxed. One cell's values scatter about the glass's. The melts were cooled under a load, which was chosen to bring six trial glasses near their measured densities. So fast a quench leaves more disorder than a real glass has, and the composition may really crystallise or unmix. VASP then calculated the cells in r²SCAN+rVV10 at one k-point, without spin. A cell counts as relaxed if no force is over 0.15 eV/Å. A learned potential proposes how the ions follow a strain or a field, and directions in which it slides are pinned. That can leave one cell's modulus a fifth too high. The moduli are Voigt's averages, an upper bound. Neighbours are counted within 0.4 Å of the sum of their covalent radii but not across four-membered rings, and their means are over the atoms. The mean bond length averages each kind of bond's median. The formation energy is from the elements' crystals and molecules, whose runs had their own cutoff and k-meshes, with no correction. The electrons' responses are plain r²SCAN's. The spectrum is of independent electrons on a finer mesh, with the empty bands raised by HSE06's shift. Tauc's line is fitted where α is 100,000 to 400,000 per cm. The index is at 1550 nm, from that spectrum alone. The index leaves out the defects' absorption, below the Tauc gap or under 0.25 eV in r²SCAN. A nearly gapless cell's index can be a fifth from the others'.", "check_against_measurements": {"summary": "Against measurements on chalcogenide films and glasses, this method's mean error, and its root-mean-square error in a change, were: density 3% low and 4% (32 cases, and 1 with no value); Young's modulus 14% low and 20% (32 cases); index 7% high and 11% (18 cases); dielectric constant κ 4% high and 24% (8 cases, and 2 with no value); Tauc gap 22% low and 29% (27 cases). Over amorphous materials of all sorts, they were 1% high and 2% for 50 bond lengths, and 1% high and 13% for 53 coordination numbers. Between like materials the Tauc gap did no better than predicting no change. There were too few cases to judge dielectric constant κ. No formation energy or thermal conductivity was compared.", "properties": {"density": {"bar": "met", "least_change_taken_as_resolved": "10%"}, "Young's modulus": {"bar": "missed, with an error in a change of 20%, against a bar of 13% and 44% for predicting no change", "least_change_taken_as_resolved": "22%"}, "refractive index": {"bar": "missed, with an error in a change of 11%, against a bar of 3.5% and 22% for predicting no change", "least_change_taken_as_resolved": "13%"}, "mean bond length": {"bar": "missed, with an error in a change of 2.7% among films, against a bar of 2% and 22% for predicting no change", "least_change_taken_as_resolved": "4%"}, "mean coordination number": {"bar": "missed, with an error in a change of 13% (15% among films), against a bar of 10% and 69% for predicting no change", "least_change_taken_as_resolved": "17%"}}, "failed": {"Tauc gap, between like materials": "an error in a change of 29%, against a bar of 9% and 24% for predicting no change"}}, "atoms_in_the_cell": {"As": 30, "Ge": 18, "S": 18, "Se": 36}, "density_g_per_cm3": 3.95, "youngs_modulus_gpa": 15.61, "mean_coordination": 2.667, "mean_bond_length_angstrom": 2.383, "formation_energy_ev_per_atom": -0.093, "static_dielectric_constant": 12.23, "refractive_index": 2.705, "tauc_gap_ev": 1.305, "bulk_modulus_gpa": 11.595, "shear_modulus_gpa": 6.119, "electronic_dielectric_constant": 6.997, "hse06_gap_between_levels_at_gamma_ev": 1.161, "failures": [], "structure_from_the_learned_potential": {"cubic_cell_side_angstrom": 14.226, "positions_angstrom": {"As": [[10.003, 3.674, 9.974], [5.704, 0.877, 7.637], [5.981, 6.508, 12.115], [8.601, 4.336, 5.475], [12.562, 12.141, 9.319], [1.523, 2.46, 0.942], [3.218, 1.516, 13.662], [11.714, 2.591, 4.477], [2.124, 9.675, 6.922], [1.444, 12.954, 2.037], [2.704, 12.05, 7.48], [10.505, 5.886, 5.34], [3.627, 1.021, 6.305], [12.786, 5.148, 2.954], [7.591, 4.571, 12.245], [11.995, 2.287, 9.297], [2.559, 0.705, 3.02], [13.305, 4.437, 5.432], [1.456, 3.936, 8.618], [0.323, 0.399, 0.433], [13.893, 13.938, 8.213], [4.304, 0.201, 1.33], [2.656, 8.446, 4.031], [7.485, 5.27, 7.477], [5.051, 9.079, 1.548], [8.656, 13.397, 5.957], [8.423, 13.179, 2.134], [10.184, 11.305, 8.23], [10.462, 6.215, 2.86], [10.812, 12.075, 5.934]], "Ge": [[12.624, 8.387, 11.966], [7.162, 12.718, 9.492], [2.494, 5.361, 11.089], [11.524, 11.67, 12.682], [8.768, 14.206, 12.154], [3.178, 9.159, 9.84], [5.637, 6.44, 3.169], [2.398, 5.337, 4.887], [5.277, 4.219, 6.695], [0.17, 10.571, 9.648], [10.631, 8.658, 3.071], [7.794, 1.834, 0.141], [12.073, 14.133, 6.569], [9.432, 7.968, 6.233], [14.002, 5.827, 13.818], [11.478, 11.17, 1.795], [6.101, 9.503, 10.521], [11.14, 5.045, 11.72]], "S": [[3.397, 12.373, 1.041], [12.951, 11.422, 0.13], [0.03, 9.42, 7.752], [12.542, 9.83, 3.238], [8.853, 14.156, 9.925], [7.546, 11.138, 10.966], [10.98, 9.829, 11.562], [4.609, 5.783, 10.425], [9.233, 9.464, 4.625], [5.798, 6.999, 1.004], [0.34, 5.725, 1.75], [12.649, 7.621, 14.038], [0.778, 12.888, 6.6], [12.172, 3.12, 2.276], [5.072, 9.718, 8.592], [3.646, 5.801, 6.654], [3.617, 5.431, 2.999], [1.457, 6.12, 9.276]], "Se": [[12.89, 3.927, 12.996], [13.229, 0.748, 4.649], [9.692, 9.732, 1.157], [2.174, 11.841, 9.829], [1.658, 14.145, 12.719], [9.436, 5.805, 13.226], [4.97, 2.549, 4.993], [7.496, 11.726, 7.308], [5.041, 2.905, 8.722], [5.081, 13.776, 9.59], [5.792, 8.709, 3.862], [3.866, 13.513, 4.707], [0.462, 9.526, 11.733], [0.773, 7.076, 4.792], [12.502, 13.366, 11.344], [6.601, 0.226, 13.066], [7.16, 7.511, 6.758], [13.224, 4.072, 8.259], [10.131, 5.355, 8.341], [6.577, 3.846, 0.085], [9.847, 1.867, 13.085], [12.316, 6.7, 10.418], [9.4, 12.306, 13.416], [10.554, 8.929, 8.15], [8.091, 1.333, 2.43], [10.658, 1.643, 7.398], [7.383, 12.448, 4.16], [7.301, 4.751, 3.489], [7.513, 7.624, 10.672], [4.311, 9.457, 12.027], [1.141, 3.313, 4.889], [10.79, 13.281, 2.664], [1.822, 3.103, 10.873], [2.609, 8.846, 1.668], [2.018, 6.414, 13.15], [1.623, 10.471, 4.698]]}}, "structure_relaxed_by_dft": {"cubic_cell_side_angstrom": 14.313, "positions_angstrom": {"As": [[10.064, 3.689, 10.057], [5.774, 0.861, 7.811], [6.005, 6.611, 12.208], [8.733, 4.368, 5.594], [12.681, 12.141, 9.268], [1.279, 2.36, 0.958], [3.06, 1.483, 13.739], [11.816, 2.765, 4.68], [2.345, 10.007, 6.826], [0.969, 13.25, 2.1], [2.772, 12.477, 7.32], [10.576, 5.992, 5.419], [3.736, 0.937, 6.426], [12.888, 5.345, 3.083], [7.637, 4.663, 12.303], [12.052, 2.258, 9.36], [2.204, 0.984, 2.88], [13.486, 4.589, 5.585], [1.477, 3.885, 8.662], [14.225, 0.373, 0.251], [14.001, 14.016, 8.24], [4.005, 0.103, 1.37], [2.789, 8.488, 4.016], [7.516, 5.272, 7.54], [5.201, 9.0, 1.544], [8.786, 13.469, 5.865], [8.554, 13.328, 2.056], [10.21, 11.375, 8.221], [10.552, 6.365, 2.941], [10.944, 12.142, 5.929]], "Ge": [[12.671, 8.387, 12.029], [7.261, 12.801, 9.549], [2.435, 5.41, 11.17], [11.574, 11.672, 12.658], [8.794, 14.265, 12.243], [3.228, 9.351, 10.014], [5.751, 6.342, 3.194], [2.519, 5.316, 4.894], [5.402, 4.111, 6.697], [0.259, 10.642, 9.656], [10.698, 8.809, 3.144], [7.855, 1.867, 0.13], [12.119, 14.227, 6.651], [9.419, 8.03, 6.286], [13.985, 5.887, 13.939], [11.561, 11.265, 1.723], [6.221, 9.577, 10.521], [11.224, 5.034, 11.816]], "S": [[2.876, 12.474, 1.148], [13.019, 11.406, 0.03], [0.249, 9.599, 7.67], [12.621, 9.966, 3.224], [8.897, 14.294, 10.012], [7.854, 11.097, 10.803], [10.994, 9.794, 11.59], [4.58, 5.826, 10.585], [9.297, 9.585, 4.719], [5.979, 6.916, 1.025], [0.289, 5.882, 1.799], [12.613, 7.664, 14.132], [0.714, 13.052, 6.518], [12.23, 3.29, 2.475], [5.128, 9.85, 8.645], [3.816, 5.747, 6.629], [3.711, 5.344, 2.989], [1.564, 6.086, 9.217]], "Se": [[12.873, 3.932, 13.238], [13.211, 0.83, 4.7], [9.716, 9.851, 1.23], [2.225, 11.799, 10.047], [1.463, 14.263, 12.783], [9.501, 5.933, 13.219], [5.122, 2.363, 5.031], [7.628, 11.869, 7.316], [5.087, 2.936, 8.81], [5.151, 13.769, 9.721], [5.931, 8.61, 3.875], [3.906, 13.208, 5.174], [0.375, 9.561, 11.759], [0.96, 7.118, 4.87], [12.55, 13.362, 11.318], [6.655, 0.182, 13.236], [7.143, 7.518, 6.753], [13.292, 4.031, 8.289], [10.234, 5.428, 8.498], [6.669, 3.896, 0.067], [9.895, 1.848, 13.147], [12.577, 6.592, 10.564], [9.454, 12.334, 13.453], [10.501, 8.971, 8.228], [8.21, 1.389, 2.42], [10.663, 1.622, 7.498], [7.549, 12.5, 4.063], [7.367, 4.62, 3.615], [7.53, 7.604, 10.658], [4.548, 9.694, 12.143], [1.157, 3.354, 4.977], [10.922, 13.403, 2.58], [1.736, 3.146, 10.951], [2.769, 8.759, 1.623], [1.911, 6.468, 13.22], [1.763, 10.556, 4.565]]}}, "run_times": ["melt and quench on a learned NEP in LAMMPS, and an anneal on PET-MAD-S 1.6, 6 runs (98 to 102 atoms): 816 to 965 s each on 4 vCPUs (Intel Xeon).", "r²SCAN+rVV10 relaxation in VASP, 6 runs (98 to 102 atoms): 349 to 1,709 s each on 16 vCPUs (AMD EPYC, Intel Xeon).", "r²SCAN response to a field in VASP, 4 runs (98 to 102 atoms): 1,931 to 3,740 s each on 16 vCPUs (AMD EPYC).", "r²SCAN+rVV10 force constants in VASP, 4 runs (98 to 102 atoms): 530 to 995 s each on 16 vCPUs (AMD EPYC).", "r²SCAN+rVV10 elastic constants in VASP, 6 runs (98 to 102 atoms): 930 to 1,314 s each on 16 vCPUs (AMD EPYC, Intel Xeon).", "HSE06 levels in VASP, 4 runs (98 to 102 atoms): 181 to 246 s each on 16 vCPUs (AMD EPYC).", "r²SCAN optical spectrum in VASP, 4 runs (98 to 102 atoms): 525 to 876 s each on 16 vCPUs (AMD EPYC, Intel Xeon)."]}